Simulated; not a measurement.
{"material": "amorphous SiO₂/largely crystalline HfO₂ with an oxide layer of 75% Cs and 25% Mg", "family": "dipole layers between amorphous silica and largely crystalline hafnia", "design": {"dopant": "Cs", "codopant": "Mg", "share": 25}, "added_cations_1e14_per_cm2": {"Cs": 5.44, "Mg": 1.81}, "method": "Learned potentials made this structure. NEP89 quenched the two films, and PET-MAD relaxed them, and then, with every mass set to 25 u, melted the middle of the stack at 5000 K, held it at 3200 K for 4.5 ps, cooled it to 1400 K in 9 ps and then to 100 K, and relaxed it. r²SCAN at 500 eV (PAW, Γ point, dipole correction) then relaxed it for up to 12 steps, towards 0.12 eV/Å. Atoms tagged 0 stayed where the potentials put them, and those tagged 2 moved as one body. The undoped stacks' and crystalline oxides' values were calculated beforehand in the DFT code, with the same PAW files. A threshold shift is the vacuum step of a blank, which is the same stack with a layer of HfO₂, less this stack's.", "check_against_measurements": "This method missed its check: for six elements, differences between mean shifts were 0.32 V off, where 0.25 was allowed and predicting no change gives 0.44. That supports a large change's direction, and not its size. The other quantities are unchecked. No measured shift was compared for Cs.", "limits": "There is no silicon channel, gate metal or fixed charge, and the layer was put at the interface by hand. The potentials have no explicit long-range electrostatics. PET-MAD's energies favour large dipoles more than r²SCAN's do, so it probably exaggerates differences between layers. The slab's free faces can set its gap. The melt's height is fixed by an assumed volume for each oxide, which the added thickness mostly repeats.", "note": "This is one small glass. Its step scatters from glass to glass by 0.6 to 1.2 V, depending on the layer, so only the mean of many is a prediction. A state's shares are as the DFT code divides it among the atoms, and another division would give other shares.", "zero_of_the_shifts": "The blank only adds HfO₂ to HfO₂, which should shift nothing, yet its vacuum step lies 0.26 ± 0.05 V from that of the stack with no layer, for an unknown cause. So the zero of these shifts is unsure by about that much, and those from the blank were mostly more negative than the measured ones.", "threshold_shift_of_all_cells_V": {"mean": -1.752, "standard_error": 0.116, "cells": 122, "mean_from_the_stack_with_no_layer": -1.481}, "r2SCAN": {"vacuum_step_hafnia_less_silica_eV": -1.298, "slab_gap_eV": 2.851, "highest_filled_state_shares": {"O": 0.94, "Si": 0.0, "Hf": 0.02, "Mg": 0.03, "Cs": 0.02}, "lowest_empty_state_shares": {"O": 0.39, "Si": 0.0, "Hf": 0.61, "Mg": 0.0, "Cs": 0.0}, "threshold_shift_V": 0.153, "largest_force_left_eV_per_angstrom": 0.765, "dopants": {"Cs": {"effective_coordination_number": 6.58, "oxygen_bond_angstrom": 3.172, "share_of_its_oxygens_on_Si": 0.67, "share_of_its_oxygens_on_Hf": 0.37}, "Mg": {"effective_coordination_number": 4.34, "oxygen_bond_angstrom": 1.974, "share_of_its_oxygens_on_Si": 0.33, "share_of_its_oxygens_on_Hf": 0.67}}, "Si_O_Si_bridges": 43, "oxygens_on_one_Si": 10, "O_O_bonds": 0}, "structure_from_the_learned_potentials": {"cell_angstrom": [10.5, 10.5, 30.0], "elements": "O O O O O O O O O Si O O Si Si O Si Si Si O O O O O O O Si O O O O O Si O O O O O O O O O O Si Si Si O Si O O O Si O O O Si Si O O Si Si Si O Si O Si Si O O Si O Si Si O Hf O O Hf Hf Hf O O Hf Hf O O O O Hf O O O O Hf Hf Hf Hf Hf O O O O Hf Hf O O O Hf O Hf O O O Hf Hf O O Hf O O Hf O Hf O O O Hf Hf O O O O O O Hf O O O O O O O O O O O O O Mg O Cs Mg O Cs Cs Cs Cs Cs", "tags": "0110111011010100010100100010011100100001110011011111110100010000010011112111221212211112112211111122211222221222112122222212122111112212221211111111111111111", "positions_angstrom": [[2.528, 2.356, 7.848], [2.67, 8.212, 11.077], [9.149, 0.696, 10.364], [9.384, 2.866, 5.575], [3.008, 4.717, 13.991], [7.932, 4.331, 12.168], [7.306, 8.474, 12.597], [5.701, 1.542, 8.233], [4.277, 2.116, 10.435], [2.327, 8.722, 9.55], [9.777, 0.232, 5.845], [9.322, 6.598, 12.234], [1.121, 2.605, 8.622], [2.492, 8.499, 18.76], [4.651, 5.591, 5.305], [5.046, 5.304, 8.46], [5.757, 1.38, 6.62], [9.898, 9.883, 9.813], [10.267, 6.33, 7.661], [8.602, 1.754, 12.638], [6.161, 8.542, 7.963], [0.676, 4.146, 8.465], [2.183, 9.187, 13.588], [8.3, 8.687, 6.293], [2.06, 7.514, 8.446], [2.782, 2.344, 6.229], [2.843, 0.2, 11.421], [6.246, 7.569, 5.52], [6.214, 5.723, 7.428], [9.328, 8.72, 10.775], [1.038, 9.715, 9.686], [8.495, 5.452, 11.266], [2.756, 3.814, 5.541], [6.211, 10.37, 6.146], [7.037, 2.283, 10.348], [10.495, 1.789, 7.78], [9.468, 9.701, 8.299], [2.093, 6.323, 6.136], [4.251, 1.66, 6.007], [3.775, 9.211, 8.961], [1.562, 2.222, 10.154], [4.666, 9.252, 12.714], [6.706, 8.83, 6.466], [8.045, 3.649, 6.162], [3.036, 9.329, 12.296], [0.573, 3.884, 13.192], [3.29, 5.213, 6.124], [5.859, 8.758, 10.462], [2.747, 2.524, 12.551], [4.728, 6.684, 9.283], [2.84, 1.776, 11.134], [5.499, 4.064, 9.348], [6.667, 0.315, 11.792], [7.522, 6.655, 10.661], [1.117, 7.121, 7.175], [7.917, 1.29, 11.315], [1.428, 1.684, 5.58], [7.371, 4.934, 5.333], [9.78, 4.975, 8.427], [2.024, 3.491, 13.752], [6.162, 5.963, 5.822], [6.855, 2.518, 6.185], [9.676, 9.382, 6.728], [8.59, 4.231, 7.601], [10.389, 1.69, 6.149], [5.116, 8.276, 9.143], [3.717, 4.89, 7.654], [0.492, 8.458, 6.483], [6.075, 9.346, 11.929], [9.432, 5.07, 9.985], [5.627, 2.451, 9.591], [8.347, 7.742, 11.579], [3.538, 9.089, 24.695], [8.913, 3.586, 16.935], [1.95, 4.764, 19.121], [3.567, 5.381, 21.067], [1.79, 2.688, 24.264], [1.79, 7.938, 24.262], [1.511, 3.238, 16.977], [7.041, 6.648, 24.631], [3.722, 2.472, 20.226], [3.539, 5.274, 23.164], [5.29, 7.937, 24.263], [3.277, 8.409, 17.418], [7.025, 5.538, 21.036], [9.239, 8.574, 19.739], [5.27, 5.492, 19.055], [0.043, 0.024, 23.164], [1.635, 1.9, 18.606], [0.163, 4.658, 16.814], [0.037, 3.839, 24.688], [5.288, 9.404, 22.875], [2.09, 1.149, 20.447], [3.797, 4.112, 19.093], [5.157, 6.751, 20.56], [9.616, 7.796, 17.961], [0.048, 0.507, 18.328], [8.75, 6.13, 18.775], [0.04, 6.65, 24.631], [3.541, 1.399, 24.637], [1.79, 4.153, 22.873], [7.256, 9.574, 19.081], [5.352, 1.192, 20.502], [8.792, 9.408, 22.871], [1.792, 1.426, 22.683], [8.793, 6.679, 22.677], [8.79, 2.686, 24.257], [0.04, 9.091, 24.689], [8.566, 1.856, 20.487], [7.037, 3.837, 24.684], [5.286, 1.425, 22.677], [7.041, 1.398, 24.628], [8.588, 6.809, 20.603], [1.744, 6.228, 20.412], [5.29, 6.676, 22.679], [8.577, 0.626, 18.847], [5.288, 2.687, 24.258], [8.789, 4.156, 22.87], [8.795, 1.428, 22.675], [0.039, 5.273, 23.162], [1.792, 6.675, 22.679], [7.04, 0.021, 23.162], [0.046, 0.889, 20.658], [3.54, 3.84, 24.69], [5.593, 0.106, 18.851], [7.039, 5.273, 23.162], [3.54, 0.022, 23.168], [3.502, 3.596, 17.264], [7.83, 8.544, 17.473], [7.111, 4.102, 17.401], [6.708, 7.981, 20.241], [3.642, 0.083, 21.112], [1.792, 9.402, 22.871], [8.791, 7.94, 24.259], [6.648, 2.7, 20.295], [3.539, 6.648, 24.634], [0.04, 1.398, 24.634], [5.287, 4.154, 22.868], [7.124, 0.186, 21.036], [7.04, 9.089, 24.688], [8.552, 3.405, 15.097], [10.254, 1.918, 16.958], [0.029, 9.427, 17.171], [10.412, 5.794, 21.055], [3.342, 7.745, 20.033], [9.053, 3.297, 19.337], [1.142, 7.474, 18.884], [7.224, 4.385, 19.281], [1.861, 9.959, 19.237], [5.767, 3.305, 14.046], [9.218, 3.427, 13.326], [1.878, 2.56, 15.131], [10.279, 0.233, 14.35], [2.228, 5.324, 11.002], [5.475, 6.516, 16.285], [3.782, 0.116, 15.811], [0.997, 6.703, 14.632]]}, "structure_after_r2SCAN": {"cell_angstrom": [10.5, 10.5, 30.0], "elements": "O O O O O O O O O Si O O Si Si O Si Si Si O O O O O O O Si O O O O O Si O O O O O O O O O O Si Si Si O Si O O O Si O O O Si Si O O Si Si Si O Si O Si Si O O Si O Si Si O Hf O O Hf Hf Hf O O Hf Hf O O O O Hf O O O O Hf Hf Hf Hf Hf O O O O Hf Hf O O O Hf O Hf O O O Hf Hf O O Hf O O Hf O Hf O O O Hf Hf O O O O O O Hf O O O O O O O O O O O O O Mg O Cs Mg O Cs Cs Cs Cs Cs", "tags": "0110111011010100010100100010011100100001110011011111110100010000010011112111221212211112112211111122211222221222112122222212122111112212221211111111111111111", "positions_angstrom": [[2.528, 2.356, 7.848], [2.726, 8.198, 11.058], [9.182, 0.683, 10.396], [9.384, 2.866, 5.575], [2.96, 4.396, 14.264], [7.858, 4.332, 12.136], [7.355, 8.473, 12.576], [5.701, 1.542, 8.233], [4.285, 2.116, 10.46], [2.352, 8.713, 9.542], [9.777, 0.232, 5.845], [9.324, 6.558, 12.221], [1.121, 2.605, 8.622], [2.122, 7.63, 18.501], [4.651, 5.591, 5.305], [5.046, 5.304, 8.46], [5.757, 1.38, 6.62], [9.926, 9.876, 9.808], [10.267, 6.33, 7.661], [8.631, 1.816, 12.648], [6.161, 8.542, 7.963], [0.676, 4.146, 8.465], [2.232, 9.088, 13.57], [8.3, 8.687, 6.293], [2.06, 7.514, 8.446], [2.782, 2.344, 6.229], [2.88, 0.174, 11.413], [6.246, 7.569, 5.52], [6.214, 5.723, 7.428], [9.39, 8.695, 10.776], [1.063, 9.713, 9.675], [8.469, 5.436, 11.248], [2.756, 3.814, 5.541], [6.211, 10.37, 6.146], [7.044, 2.254, 10.336], [10.495, 1.789, 7.78], [9.468, 9.701, 8.299], [2.093, 6.323, 6.136], [4.251, 1.66, 6.007], [3.791, 9.212, 8.946], [1.559, 2.186, 10.137], [4.71, 9.247, 12.701], [6.706, 8.83, 6.466], [8.045, 3.649, 6.162], [3.083, 9.302, 12.283], [0.531, 3.937, 13.185], [3.29, 5.213, 6.124], [5.891, 8.788, 10.449], [2.647, 2.488, 12.527], [4.739, 6.684, 9.292], [2.832, 1.751, 11.127], [5.504, 4.056, 9.339], [6.726, 0.322, 11.838], [7.539, 6.67, 10.633], [1.117, 7.121, 7.175], [7.956, 1.318, 11.328], [1.428, 1.684, 5.58], [7.371, 4.934, 5.333], [9.78, 4.975, 8.427], [1.884, 3.321, 13.799], [6.162, 5.963, 5.822], [6.855, 2.518, 6.185], [9.676, 9.382, 6.728], [8.59, 4.231, 7.601], [10.389, 1.69, 6.149], [5.128, 8.276, 9.148], [3.717, 4.89, 7.654], [0.492, 8.458, 6.483], [6.122, 9.351, 11.922], [9.417, 5.046, 9.981], [5.625, 2.445, 9.593], [8.384, 7.726, 11.563], [3.152, 8.142, 24.443], [8.574, 3.252, 16.926], [1.644, 3.812, 18.888], [3.193, 4.472, 20.823], [1.403, 1.742, 24.013], [1.404, 6.991, 24.01], [1.145, 2.663, 16.916], [6.655, 5.702, 24.379], [3.345, 1.488, 20.005], [3.152, 4.327, 22.912], [4.903, 6.99, 24.011], [2.878, 7.588, 17.14], [6.644, 4.575, 20.797], [8.873, 7.53, 19.474], [4.929, 4.571, 18.851], [-0.344, -0.923, 22.912], [1.254, 1.038, 18.341], [-0.029, 4.232, 16.848], [-0.349, 2.892, 24.436], [4.902, 8.457, 22.623], [1.693, 0.211, 20.162], [3.51, 3.154, 18.933], [4.789, 5.853, 20.321], [9.298, 6.884, 17.645], [-0.385, -0.204, 18.005], [8.37, 5.13, 18.378], [-0.346, 5.703, 24.379], [3.154, 0.452, 24.385], [1.404, 3.206, 22.621], [6.944, 8.612, 18.848], [4.947, 0.157, 20.266], [8.405, 8.461, 22.619], [1.405, 0.48, 22.431], [8.406, 5.732, 22.425], [8.403, 1.74, 24.006], [-0.346, 8.144, 24.437], [8.162, 0.935, 20.286], [6.65, 2.89, 24.432], [4.9, 0.478, 22.425], [6.654, 0.451, 24.376], [8.246, 5.744, 20.272], [1.389, 5.315, 20.136], [4.903, 5.729, 22.428], [8.188, -0.25, 18.607], [4.901, 1.741, 24.006], [8.402, 3.209, 22.618], [8.409, 0.481, 22.423], [-0.348, 4.326, 22.911], [1.406, 5.728, 22.428], [6.653, -0.926, 22.91], [-0.353, 0.023, 20.34], [3.153, 2.893, 24.439], [5.24, -0.919, 18.62], [6.652, 4.326, 22.911], [3.153, -0.925, 22.916], [3.207, 2.656, 17.131], [7.498, 7.614, 17.219], [6.66, 2.984, 17.292], [6.366, 7.005, 19.973], [3.227, -0.889, 20.864], [1.406, 8.455, 22.619], [8.404, 6.993, 24.007], [6.188, 1.702, 20.088], [3.153, 5.701, 24.383], [-0.347, 0.451, 24.383], [4.901, 3.207, 22.616], [6.747, -0.792, 20.803], [6.654, 8.142, 24.436], [8.306, 3.688, 15.103], [9.766, 1.458, 16.813], [-0.415, 8.644, 16.933], [10.068, 4.847, 20.778], [2.989, 6.85, 19.752], [8.623, 2.521, 19.359], [0.793, 6.585, 18.631], [6.7, 3.343, 19.155], [1.456, 9.076, 18.954], [5.721, 2.77, 13.934], [9.15, 3.518, 13.393], [1.476, 2.226, 14.98], [10.16, -0.145, 14.081], [2.144, 5.319, 11.104], [5.066, 5.702, 16.078], [3.705, -0.301, 16.03], [1.164, 6.574, 14.732]]}, "run_times": ["melt and quench of 2 cells with the learned potential PET-MAD, 64 runs (157 atoms): 2,923 to 5,324 s each on 4 vCPUs (AMD EPYC, Intel Xeon).", "r²SCAN relaxation, 126 runs (157 atoms): 111 to 1,093 s each on 16 vCPUs (AMD EPYC, Intel Xeon).", "HSE06 single point, 4 runs (157 atoms): 379 to 848 s each on 16 vCPUs (AMD EPYC, Intel Xeon)."]}